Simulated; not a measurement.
{"formula": "Sc5SbSe5", "space_group": "C2/m", "property": "Bader charges", "method": {"name": "r²SCAN, with Bader's analysis of the density", "program": "our DFT code", "known_error": "In our tests on over 100 crystals, our DFT code's and VASP's mean charges of an element differed by 0.01 e in the median, and by about 0.3 e at most, in perchlorates, where our DFT code's match a calculation with all the electrons."}, "notes": ["Sites are numbered by element in the order of the structure's list, and are given only where an element's atoms differ by 0.05 e or more.", "A Bader charge is not an oxidation state: in a salt it's usually smaller, and in an alloy it also counts how the atoms share the space.", "Our own script averages the atoms' charges, and gives any maximum of the density on a bond between two like atoms of a non-metal or metalloid to those atoms.", "Electrons between the atoms, as in an electride, count as an atom's unless the density has a maximum there.", "The values leave out spin–orbit coupling."], "values": {"mean_charges_e": {"Sc": 1.68, "Sb": -1.64, "Se": -1.35}, "charges_of_unlike_sites_e": {"Sc1": 1.63, "Sc2": 1.68, "Sc3": 1.7, "Se1": -1.29, "Se2": -1.37, "Se3": -1.35}, "mean_basin_volumes_Å3": {"Sc": 11.3, "Sb": 35.1, "Se": 32.2}}, "structure": {"cell": {"a": 12.305, "b": 5.545, "c": 7.801, "beta": 108.23}, "sites": [["Sc", "2a", 0, 0, 0], ["Sc", "4i", 0.3316, 0, 0.6544], ["Sc", "4i", 0.3342, 0, 0.1802], ["Sb", "2b", 0, 0.5, 0], ["Se", "2d", 0, 0.5, 0.5], ["Se", "4i", 0.1647, 0, 0.3344], ["Se", "4i", 0.1714, 0, 0.8391]], "relaxed_in": "r²SCAN", "starting_structure": "a calculated one from the Alexandria database"}, "ground_state": {"method": "r²SCAN", "program": "our DFT code", "energy_above_hull_meV_per_atom": 38, "magnetic_order": "none"}, "run_times": {"this_property": ["Our DFT code, r²SCAN single point with Bader charges (11 atoms, 405 k-points): 16 s on 16 vCPUs (AMD EPYC)."]}}